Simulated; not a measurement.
{"formula": "Ti2Al", "space_group": "P6_3/mmc", "property": "relaxed structure and formation energy", "method": {"name": "r²SCAN", "program": "dft", "known_error": "On alloys and other crystals with few anions or none in our tests, it missed measured formation enthalpies by 0.05 eV per atom and volumes by 1.5% on average. Its competing phases and elements may have used any of our builds. Put on one zero, their energies agreed within 0.13 meV per atom in nine of ten, but about one magnetic run in fifty ended in another state."}, "notes": ["A learned potential took the relaxation's first steps, and DFT finished it. No distortion of lower symmetry was looked for, except any that an order of spins or orbitals brings, so the crystal may be unstable against one.", "The hull is built from a list of measured and predicted phases of these elements, in the same method. Most of those were relaxed by a learned potential and then loosely by DFT, which in a few left the potential's cell as it was.", "In our tests the cohesive energies of 22 transition metals missed by 0.4 eV per atom on average, and a compound carries its elements' errors in proportion.", "The states at the Fermi level are averaged over about 0.1 eV.", "A label such as Ti1 counts that element's sites, in the structure's order.", "The formation energy is relative to ω-Ti (lower in r²SCAN than its usual form) and fcc Al."], "values": {"formation_energy_eV_per_atom": -0.34, "energy_above_hull_meV_per_atom": 5, "cohesive_energy_eV_per_atom": 4.66, "band_gap_eV": 0.0, "states_at_fermi_level_per_eV_per_atom": 1.0, "unenhanced_sommerfeld_coefficient_mJ_per_K2_per_mol_of_atoms": 2.37, "density_g_per_cm3": 4.13, "volume_Å3_per_atom": 16.45, "magnetic_order": "none", "dimensions_of_bonding": 3, "is_polar": false, "nearest_neighbours_Å": {"Ti–Al": 2.62, "Ti–Ti": 2.76}, "neighbours": {"Ti1": "8 Ti (2 at 2.76 and 6 at 2.96 Å) and 6 Al at 2.96 Å", "Ti2": "5 Al (3 at 2.62 and 2 at 2.76 Å) and 6 Ti at 2.96 Å", "Al": "11 Ti (3 at 2.62, 2 at 2.76 and 6 at 2.96 Å)"}, "shortest_distances_of_other_pairs_Å": {"Al–Al": 3.81}, "lowest_mixture_of_other_formulas": [{"formula": "Ti3Al", "space_group": "P6_3/mmc", "share_of_atoms": 0.667, "formation_energy_eV_per_atom": -0.296, "structure_is_from": "the Materials Project"}, {"formula": "TiAl", "space_group": "P4/mmm", "share_of_atoms": 0.333, "formation_energy_eV_per_atom": -0.444, "structure_is_from": "the Materials Project"}], "energy_above_that_mixture_meV_per_atom": 5}, "structure": {"cell": {"a": 4.543, "c": 5.524}, "sites": [["Ti", "2a", 0, 0, 0], ["Ti", "2c", "1/3", "2/3", 0.25], ["Al", "2d", "1/3", "2/3", 0.75]], "relaxed_in": "r²SCAN", "before_relaxation": {"source": "a calculated one, made by putting other elements into a structure from the Materials Project or the Crystallography Open Database and relaxing it with the learned potential PET-OMat", "space_group": "P6_3/mmc", "cell": {"a": 4.553, "c": 5.506}, "sites": [["Ti", "2a", 0, 0, 0], ["Ti", "2c", "1/3", "2/3", 0.25], ["Al", "2d", "1/3", "2/3", 0.75]]}}, "notes_on_the_results": {"notes": ["Learned potentials relaxed some other structures of this formula and put them higher, and DFT didn't calculate them. The nearest is in space group I4/mcm, and is estimated to lie about 160 meV per atom higher.", "The relaxed crystal is itself among the listed phases, one built by analogy with a form of Ti₂Ga.", "No lower state came from starting with parallel or opposed spins."]}, "run_times": {"relaxation_and_ground_state": ["The learned potential PET-MAD, first guess at the structure, which DFT may not use (6 atoms): 10 s on 4 vCPUs (AMD EPYC).", "r²SCAN single point, 10 runs (6 atoms): from 5 s (448 k-points, light settings) to 16 s (448 k-points, spin-polarised, light settings) on 4 vCPUs (AMD EPYC), summing to 95 s.", "r²SCAN single point (12 atoms, 224 k-points, spin-polarised, light settings): 11 s on 16 vCPUs (AMD EPYC).", "r²SCAN relaxation (6 atoms, 448 k-points, 5 steps): 9 s on 4 vCPUs (AMD EPYC).", "r²SCAN single point with band energies (6 atoms, 567 k-points, bands at 201 k-points): 8 s on 4 vCPUs (AMD EPYC).", "Together these used 11 vCPU-minutes."]}}